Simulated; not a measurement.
{"fragment": "Ru(CH2CHCH2)2(cod)", "formula": "RuC14H22", "abbreviations": {"cod": "1,5-cyclooctadiene, C8H12"}, "face": "Ru(0001)", "about": "Part of a network of reactions for the thermal atomic layer deposition of Ru on itself. The slab was cut from the crystal at rev-vdW-DF2's lattice (a = 2.711, c = 4.276 Å), and is 6.4 Å thick, with its lowest 50% of atoms held. In rev-vdW-DF2's tests of this slab with Cl, CO and an adatom, a finer k-mesh than the energies' moved an energy of adsorption by up to 0.01 eV (0.5%), a wider cell (where the site was the same) by 0.01 eV (0.6%), and more held layers by 0.07 eV (3.3%), where the percentages are of those energies' mean size.", "method": "Plane-wave PAW DFT. rev-vdW-DF2 made the structures and vibrations, from starts that learned potentials proposed, and r²SCAN+rVV10, optB88-vdW and RPBE are single points on those structures. optB88-vdW is close kin to rev-vdW-DF2, so their agreement shows little, and RPBE has no dispersion, so it binds large fragments too weakly. A star marks what is adsorbed. Each fragment is alone in its cell on a clean face, where a film that grows is crowded and rough. Energies are electronic, with no zero-point energy unless they say so. The slab is Ru100, with its lowest 50 atoms held, in a cell of 1.59 nm² by 27.5 Å, with a dipole correction. Its k-mesh is 2×2 shifted for structures and 3×3 shifted for energies, which are extrapolated from a Gaussian smearing of 0.2 eV. Each energy had a search for lower electronic states. rev-vdW-DF2's also tested for a magnet, and the other methods have spin only where it found one. Free molecules and solids were relaxed in rev-vdW-DF2 too, in cells and meshes of their own, and each method has one cutoff for them and the slab. Atoms count as bonded within 1.22 times the sum of their covalent radii plus 0.1 Å, and hollows of different stacking aren't told apart. Wavenumbers are with the slab held still, so by the reduced mass the stretch of a bond to one of its atoms is too low, by up to about half where that atom is much the lighter.", "search": "The learned potential PET-MAD relaxed 112 starts, which were made by bringing the free molecule down onto the face, so a form that lies behind a barrier isn't among them. It then tried 96 changes to the lowest. Another learned potential relaxed 144 more starts. DFT relaxed 4 of the proposed structures. Its metal stayed off the slab. ", "known_errors": ["Against 9 binding energies of H, O and small molecules on Ru, Rh and Ir, derived from measurements, the mean absolute error was 0.33 eV (29% of the mean size) in rev-vdW-DF2, 0.49 (43%) in r²SCAN+rVV10, 0.33 (29%) in optB88-vdW and 0.29 (25%) in RPBE. In rev-vdW-DF2, all of them were too strong. RPBE's error is mostly that of NH₃ and two alkanes, which it binds too weakly or not at all. In rev-vdW-DF2, 7 differences between them of over 0.2 eV (0.61 on average) were 25% off, and 100% had the right sign. So rev-vdW-DF2 missed our pass mark (0.2 eV and 25%, with differences under 50% off and 85% right in sign). Trends between faces are barely tested. No measured case had a halogen, a precursor or a large ligand, or was on Mo or a compound.", "In all 26 whole reactions that were checked against tabulated enthalpies (of metal halides, carbonyls and RuO₄), all four methods put the way from the gaseous precursor to the film too far uphill, by a mean 1.6 to 1.9 eV a molecule (47% to 57% of the mean size). Their spread doesn't show this error, and how it's shared among the steps is unknown.", "A random 75 early fragments were searched again, about three times as hard and from another seed. In rev-vdW-DF2 that found a state over 0.1 eV lower (3% of a mean formation energy) in 6 of them, by at most 0.8 eV. The larger ones among them had had about 50 to 65 starts on PET-MAD, where later ones have 112."], "first_starts_that_became_something_else_on_PET-MAD": {"Ru(CH2CHCH2)(cod)* + CH2CHCH2*": 13}, "adsorption_energy_eV": {"reaction": "Ru(CH2CHCH2)2(cod)(g) → Ru(CH2CHCH2)2(cod)*", "rev-vdW-DF2": -1.47, "r²SCAN+rVV10": -1.88, "optB88-vdW": -1.45, "RPBE": 0.48, "range": "2.36 eV, 179% of their mean size (0.43 eV without RPBE)", "signs": "differ, but only by RPBE's"}, "formation_energy_eV": {"reaction": "Ru(solid) + 14 CH4(g) → Ru(CH2CHCH2)2(cod)* + 17 H2(g)", "rev-vdW-DF2": 13.13, "r²SCAN+rVV10": 14.36, "optB88-vdW": 13.04, "RPBE": 17.6, "range": "4.56 eV, 31% of their mean size (1.32 eV without RPBE)", "signs": "agree"}, "desorption": {"about": "Whole, by detailed balance with an ideal gas, assuming that every collision sticks with no barrier, on 15 sites a nm². It may react sooner. The adsorbate's atoms vibrate harmonically on a rigid slab, with imaginary modes and those under 50 cm⁻¹ raised to that, which understates the entropy of what is loosely bound.", "°C": [200, 300, 400], "rev-vdW-DF2_zero_point_change_on_adsorbing_eV": -0.12, "free_energy_of_adsorption_at_10_Pa_eV": {"rev-vdW-DF2": [-0.21, 0.06, 0.33], "r²SCAN+rVV10": [-0.62, -0.35, -0.08], "optB88-vdW": [-0.2, 0.08, 0.35]}, "log10_rate_constant_per_s": {"rev-vdW-DF2": [1.4, 4.2, 6.1], "r²SCAN+rVV10": [-3.0, 0.6, 3.0], "optB88-vdW": [1.6, 4.3, 6.2], "range": [4.6, 3.7, 3.2]}, "unbound_at_this_structure_or_too_weakly_bound_for_a_rate_in": ["RPBE"]}, "in_rev-vdW-DF2": {"bonded": "C to 2 Ru; H to 1 Ru; C to 1 Ru", "bonds_to_the_slab_Å": {"C2–Ru(s)": [2.3, 2.36], "H3–Ru(s)": [1.98], "C5–Ru(s)": [2.29]}, "own_bonds_Å": {"C2–H3": 1.14, "Ru1–C5": 2.33, "C2–C5": 1.46, "Ru1–C7": 2.17, "C5–C7": 1.45, "Ru1–C10": 2.23, "Ru1–C13": 2.17, "C10–C13": 1.41, "Ru1–C15": 2.19, "C13–C15": 1.42, "Ru1–C18": 2.22, "Ru1–C20": 2.21, "C18–C20": 1.41, "C20–C22": 1.51, "C22–C25": 1.54, "Ru1–C28": 2.23, "C25–C28": 1.52, "Ru1–C30": 2.23, "C28–C30": 1.41, "C30–C32": 1.51, "C18–C35": 1.52, "C32–C35": 1.54}, "bader_charge_e": -0.08, "bader_charges_e": {"Ru1": 0.74, "C2": -0.27, "C5": -0.15, "C7": -0.18, "C10": -0.12, "C13": -0.07, "C15": -0.09, "C18": -0.15, "C20": -0.08, "C22": 0.06, "C25": 0.05, "C28": -0.1, "C30": -0.1, "C32": 0.05, "C35": 0.04}, "work_function_eV": {"clean": 5.29, "with_it": 4.11}, "d_band_centre_of_the_bonded_atoms_when_clean_eV": -1.46, "largest_move_of_a_slab_atom_Å": 0.07, "wavenumbers_cm-1": "32 37 50 65 74 91 141 146 189 191 199 219 230 263 273 285 291 315 325 329 361 378 380 399 413 439 459 474 503 561 576 679 684 723 772 774 784 792 819 820 826 836 849 850 875 887 911 918 938 945 957 961 973 979 984 998 1006 1009 1037 1057 1080 1096 1129 1137 1163 1171 1199 1201 1211 1213 1228 1275 1286 1300 1306 1318 1337 1343 1355 1366 1392 1407 1424 1428 1457 1458 1464 1466 1486 2524 2635 2776 2782 2887 2901 2903 2910 2954 2960 2967 2991 3016 3020 3025 3030 3039 3041 3044 3061 3106 3109", "poses_and_their_eV_above_it_on_the_structures_mesh": [["C to 2 Ru; H to 1 Ru; C to 1 Ru", 0.0], ["C to 1 Ru; C to 3 Ru; H to 1 Ru (×2)", 0.01], ["C to 1 Ru (×2)", 0.01], ["C to 1 Ru (×2)", 0.02]], "structure_Å": "Ru1 0.00 0.00 4.19; C2 -0.30 -1.31 1.86; H3 0.79 -0.98 1.95; H4 -0.43 -2.34 2.25; C5 -1.28 -0.31 2.27; H6 -2.25 -0.66 2.63; C7 -0.92 1.07 2.54; H8 -1.73 1.77 2.77; H9 -0.05 1.57 2.03; C10 -1.65 -1.10 5.23; H11 -1.22 -1.51 6.14; H12 -2.24 -1.80 4.64; C13 -1.94 0.28 5.13; H14 -2.72 0.62 4.44; C15 -1.03 1.22 5.68; H16 -1.18 2.28 5.44; H17 -0.58 1.04 6.66; C18 1.95 0.60 3.32; H19 1.78 0.89 2.26; C20 1.57 1.55 4.28; H21 1.14 2.49 3.91; C22 2.19 1.65 5.65; H23 3.18 2.15 5.58; H24 1.56 2.30 6.28; C25 2.33 0.26 6.32; H26 3.31 -0.18 6.08; H27 2.32 0.39 7.41; C28 1.22 -0.69 5.92; H29 0.53 -0.93 6.73; C30 1.32 -1.65 4.89; H31 0.71 -2.56 4.98; C32 2.53 -1.78 3.99; H33 3.33 -2.34 4.51; H34 2.26 -2.41 3.12; C35 3.06 -0.43 3.48; H36 3.86 -0.03 4.12; H37 3.53 -0.58 2.49; Ru(s) -1.63 -0.80 0.06; Ru(s) 1.07 -0.85 -0.01"}, "run_times": ["a search for a fragment's poses with the learned potential PET-MAD (137 atoms): 1,658 s on 16 vCPUs (Intel Xeon).", "relaxations with a learned potential, and not DFT (137 atoms): 34 s on one shared H100.", "rev-vdW-DF2 relaxation of a slab, 5 runs (100 to 137 atoms): 82 to 2,516 s each on 16 vCPUs (AMD EPYC, Intel Xeon).", "rev-vdW-DF2 single point on a slab, with a search for lower electronic states, 4 runs (100 to 137 atoms): 43 to 1,952 s each on 16 vCPUs (AMD EPYC, Intel Xeon).", "r²SCAN+rVV10 single point on a slab, with a search for lower electronic states, 2 runs (100 to 137 atoms): 330 to 568 s each on 16 vCPUs (AMD EPYC).", "optB88-vdW single point on a slab, with a search for lower electronic states, 2 runs (100 to 137 atoms): 94 to 163 s each on 16 vCPUs (AMD EPYC).", "RPBE single point on a slab, with a search for lower electronic states, 2 runs (100 to 137 atoms): 73 to 233 s each on 16 vCPUs (AMD EPYC, Intel Xeon).", "rev-vdW-DF2 force constants of an adsorbate by finite differences in the DFT code, 7 runs (137 atoms): 1,406 to 2,493 s each on 16 vCPUs (AMD EPYC, Intel Xeon)."]}